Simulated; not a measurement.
{"formula": "NbV2Ir3", "space_group": "P4/mmm", "property": "relaxed structure and formation energy", "method": {"name": "r²SCAN", "program": "dft", "known_error": "On magnetic metals in our tests, it missed measured formation enthalpies by 0.08 eV per atom and volumes by 2% on average. Its competing phases and elements may have used any of our builds. Put on one zero, their energies agreed within 0.13 meV per atom in nine of ten, but about one magnetic run in fifty ended in another state."}, "notes": ["A learned potential took the relaxation's first steps, and DFT finished it. No distortion of lower symmetry was looked for, except any that an order of spins or orbitals brings, so the crystal may be unstable against one.", "The values with spin–orbit coupling rest on a further run, with no atom moved and the spins started along c. All the others leave it out.", "The hull is built from a list of measured and predicted phases of these elements, in the same method. Most of those were relaxed by a learned potential and then loosely by DFT, which in a few left the potential's cell as it was.", "In our tests the cohesive energies of 22 transition metals missed by 0.4 eV per atom on average, and a compound carries its elements' errors in proportion.", "The states at the Fermi level are averaged over about 0.1 eV.", "A label such as Ir1 counts that element's sites, in the structure's order.", "The formation energy is relative to bcc Nb, bcc V and fcc Ir.", "Our list of phases has no other structure of this formula, so none was compared.", "r²SCAN can give a metal moments that are too large, or that the real one lacks, and can choose the wrong order."], "caution": "Some of these results are doubtful; see the notes after them.", "values": {"formation_energy_eV_per_atom": -0.578, "energy_above_hull_meV_per_atom": 43, "cohesive_energy_eV_per_atom": 6.77, "band_gap_eV": 0.0, "states_at_fermi_level_per_eV_per_atom": 0.78, "unenhanced_sommerfeld_coefficient_mJ_per_K2_per_mol_of_atoms": 1.84, "density_g_per_cm3": 14.78, "volume_Å3_per_atom": 14.45, "magnetic_order": "ferromagnetic", "kind_of_order_is_decided_in_this_method": false, "net_moment_μB_per_formula_unit": 1.71, "formation_energy_with_spin_orbit_eV_per_atom": -0.578, "band_gap_with_spin_orbit_eV": 0.0, "states_at_fermi_level_with_spin_orbit_per_eV_per_atom": 0.78, "dimensions_of_bonding": 3, "is_polar": false, "nearest_neighbours_Å": {"V–Ir": 2.61, "Nb–Nb": 2.8}, "neighbours": {"Nb": "4 Nb at 2.80 Å and 8 Ir at 2.84 Å [cuboctahedron]", "V": "8 Ir (4 at 2.61 and 4 at 2.67 Å) and 4 V at 2.80 Å [cuboctahedron]", "Ir1": "8 V at 2.67 Å and 4 Ir at 2.80 Å [cuboctahedron]", "Ir2": "4 V at 2.61 Å, 4 Ir at 2.80 Å and 4 Nb at 2.84 Å [cuboctahedron]"}, "shortest_distances_of_other_pairs_Å": {"Nb–V": 3.73}, "lowest_mixture_of_other_formulas": [{"formula": "V3Ir", "space_group": "Pm-3n", "share_of_atoms": 0.444, "formation_energy_eV_per_atom": -0.563, "structure_is_from": "the Materials Project"}, {"formula": "NbIr3", "space_group": "P6_3/mmc", "share_of_atoms": 0.444, "formation_energy_eV_per_atom": -0.687, "structure_is_by_analogy": true}, {"formula": "NbIr", "space_group": "Cmcm", "share_of_atoms": 0.111, "formation_energy_eV_per_atom": -0.59}], "energy_above_that_mixture_meV_per_atom": 43}, "structure": {"cell": {"a": 2.801, "c": 11.051}, "sites": [["Nb", "1a", 0, 0, 0], ["V", "2g", 0, 0, 0.3379], ["Ir", "1d", 0.5, 0.5, 0.5], ["Ir", "2h", 0.5, 0.5, 0.1846]], "relaxed_in": "r²SCAN", "before_relaxation": {"source": "a calculated one from the Alexandria database", "space_group": "P4/mmm", "cell": {"a": 2.797, "c": 11.246}, "sites": [["Nb", "1a", 0, 0, 0], ["V", "2g", 0, 0, 0.3381], ["Ir", "1d", 0.5, 0.5, 0.5], ["Ir", "2h", 0.5, 0.5, 0.1833]]}}, "notes_on_the_results": {"notes": ["The NbIr₃ in the mixture lies 9 meV per atom below a measured form, which is in space group Pm-3m (COD 1538111).", "The magnetic order is undecided, since the lowest states are too close to rank with confidence."]}, "run_times": {"relaxation_and_ground_state": ["The learned potential PET-OMat, first guess at the structure, which DFT may not use (6 atoms): 13 s on 4 vCPUs (AMD EPYC).", "r²SCAN single point, 15 runs: from 8 s (6 atoms, 98 k-points, spin-polarised) to 42 s (6 atoms, 1,600 k-points, spin-polarised) on 4 vCPUs (AMD EPYC), summing to 5.9 min.", "r²SCAN single point, 5 runs (spin-polarised): from 19 s (24 atoms, 128 k-points, light settings) to 68 s (24 atoms, 400 k-points) on 16 vCPUs (AMD EPYC), summing to 2.9 min.", "r²SCAN relaxation, 8 runs (spin-polarised): from 9 s (6 atoms, 484 k-points, 5 steps) to 53 s (12 atoms, 486 k-points, 4 steps) on 16 vCPUs (AMD EPYC), summing to 4.1 min.", "r²SCAN single point, 4 runs (12 atoms, spin-polarised, light settings): from 75 s to 94 s (both of those: 200 k-points) on 4 vCPUs (AMD EPYC), summing to 5.6 min.", "r²SCAN single point with band energies (6 atoms, 1,600 k-points, bands at 241 k-points, spin-polarised): 16 s on 16 vCPUs (AMD EPYC).", "r²SCAN single point with density of states (6 atoms, 200 k-points, 1,600-point k-mesh for the density of states, spin-polarised): 25 s on 4 vCPUs (AMD EPYC).", "r²SCAN+SOC single point with density of states (6 atoms, 200 k-points, 1,600-point k-mesh for the density of states): 16 s on 16 vCPUs (AMD EPYC).", "Together these used 2.8 vCPU-hours."]}}